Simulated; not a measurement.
{"material": "Im-3m W(110) on P6₃/mmc Tm(0001)", "family": "joints between two conductors", "design": {"substrate": "Tm", "film": "W", "fit": 1}, "method": "One abrupt interface between two stoichiometric slabs in vacuum, at 0 K, with the film strained to the substrate. Indices are on the axes of each space group's standard setting. Each crystal was relaxed beforehand in r²SCAN+rVV10 in VASP. The learned potential PET-MAD ranked its faces and endings, and with D3 chose the arrangement, and but for magnetic metals and some other magnets set the film's thinning and inner displacements and each slab's far face, which DFT holds as they are. r²SCAN+rVV10 in our DFT code (PAW, 480 eV, dipole correction) relaxed up to 6 Å on each side of the interface, and the same atoms of each slab alone, for up to three pairs of endings. The values are those of the pair with the highest work of separation less the cost of its two cuts, which is the potential's less what the bare slabs gain in DFT.", "check_against_measurements": {"summary": "The works were compared with published values for 30 pairs. The 6 pairs of solid elements, whose values rest on estimated surface energies, were 0.27 J/m² off (root mean square), but the 24 of a metal on a carbide, nitride or boride, mostly measured as liquid drops and then raised by 28% (the median by which the solid metals' calculated surface energies exceed their liquids' measured surface tensions), were 1.3 J/m² too high on average, and their differences hardly beat predicting none (1.15 against 1.26 J/m²). The work functions of 41 faces, nearly all of elements, were 0.31 eV off, and 0.11 eV too low on average. Works between other compounds, and the distance, are unchecked. About a fifth of the library was added after this comparison: most of its magnets, ordered alloys and semimetals, every crystal of over 24 atoms, and those with Pr, Nd or a noble gas.", "properties": {"work of separation": {"bar": "missed, with an error in a change of 1.18 J/m², against a bar of 0.45 and 1.44 for predicting no change", "least_change_taken_as_resolved": "1.45 J/m²"}, "contact potential": {"bar": "missed, with an error in a change of 0.41 eV, against a bar of 0.30 and 0.82 for predicting no change", "least_change_taken_as_resolved": "0.45 eV"}}}, "warnings": ["The 4f electrons of Tm are held in the core, as for a trivalent atom, by pslibrary's PAW files with an added f projector that was set by agreement with VASP.", "Nothing tests how far the two crystals would react in time, or whether this interface could be grown. Other faces, endings or oxygen contents can give very different values."], "caution": "Some of these results are doubtful; see the notes after them.", "substrate": {"formula": "Tm", "space_group": "P6_3/mmc", "lattice_lengths_A": [3.548, 3.548, 5.491], "face": "(0001)", "cells_in_the_ending": 1, "outer_planes_before_relaxing": "Tm, Tm at 2.7 Å", "bare_work_function_eV": 3.43}, "film": {"formula": "W", "space_group": "Im-3m", "lattice_lengths_A": [3.159, 3.159, 3.159], "face": "(110)", "cells_in_the_ending": 1, "outer_planes_before_relaxing": "W, W at 2.2 Å", "note": "The lattice lengths are the unstrained crystal's, and the bare levels the strained film's.", "bare_work_function_eV": 5.05}, "fit": "8 cells of W(110) on 5 of Tm(0001), with [001] along [1-100], in 54.5 Å² and 73 atoms; the film is strained by −0.7% and −2.7% in the plane and +1.5% along its normal", "values": {"work_of_separation_J_per_m2": 3.79, "shortest_distance_across_A": 2.84, "contact_potential_eV": 1.63}, "standard_errors": {}, "definitions": {"work_of_separation_J_per_m2": "The energy to part the interface into two relaxed slabs, with the film still strained.", "shortest_distance_across_A": "The shortest distance between an atom of the substrate and one of the film.", "contact_potential_eV": "The film's work function less the substrate's, on the bare faces that join."}, "search": ["the learned potential PET-MAD, with D3's dispersion, relaxed 32 placings, and has a work of separation of 3.77 J/m² for this one", "Tm ends, before relaxing and in one cell of its face, in Tm, Tm at 2.7 Å", "the potential has no spin, and was given Y in place of Tm"], "other_endings": [], "bonding": "shortest distance across 2.84 Å (W–Tm, the film's atom first); contacts within 1.17 times their covalent radii and 0.7 Å of both atoms' shortest: W–Tm 27.5 per nm² at 2.84–3.49 Å", "structure": {"cell_A": [[0.0, 6.145, 0.0], [-8.87, -3.073, 0.0], [0.0, 0.0, 40.32]], "symbols": "Tm Tm Tm Tm Tm Tm Tm Tm Tm Tm Tm Tm Tm Tm Tm Tm Tm Tm Tm Tm Tm Tm Tm Tm Tm W W W W W W W W W W W W W W W W W W W W W W W W W W W W W W W W W W W W W W W W W W W W W W W W", "substrate_atoms": 25, "positions_from_the_learned_potential_A": [[-5.32, 1.01, 7.44], [-7.1, 2.05, 10.23], [-5.32, 1.02, 13.12], [-7.09, 2.05, 16.02], [-5.35, 0.93, 18.99], [-1.77, 1.01, 7.44], [-3.55, 2.05, 10.23], [-1.77, 1.02, 13.12], [-3.55, 2.04, 16.04], [-1.75, 0.94, 18.97], [-3.55, 4.08, 7.44], [-5.32, -1.03, 10.23], [-3.55, 4.1, 13.12], [-5.32, -1.02, 16.02], [-3.54, 4.21, 19.0], [-7.1, -2.06, 7.44], [-8.87, -1.03, 10.23], [-7.1, -2.05, 13.12], [-0.0, 2.05, 16.01], [-7.11, -2.0, 18.94], [-8.87, 1.01, 7.44], [-1.77, 5.12, 10.23], [0.0, 4.1, 13.12], [-1.78, 5.12, 16.02], [-8.86, 1.04, 18.92], [-1.2, 0.23, 32.88], [-1.2, 1.77, 30.69], [-1.2, 0.24, 28.44], [-1.2, 1.77, 26.17], [-1.21, 0.23, 23.91], [-1.16, 1.82, 21.69], [-7.85, 1.77, 32.88], [-7.85, 3.31, 30.69], [-7.85, 1.77, 28.44], [-7.85, 3.31, 26.17], [-7.87, 1.78, 23.91], [-7.89, 3.26, 21.66], [-3.42, 4.84, 32.88], [-3.42, 0.24, 30.69], [-3.41, 4.85, 28.44], [-3.41, 0.23, 26.17], [-3.42, 4.85, 23.91], [-3.42, 0.22, 21.61], [-1.2, 3.31, 32.88], [-1.2, 4.84, 30.69], [-1.2, 3.31, 28.44], [-1.2, 4.84, 26.17], [-1.19, 3.3, 23.91], [-1.23, 4.87, 21.62], [-7.85, -1.3, 32.88], [-7.85, 0.24, 30.69], [-7.85, -1.3, 28.44], [-7.85, 0.24, 26.17], [-7.84, -1.3, 23.91], [-7.81, 0.2, 21.64], [-5.64, 3.31, 32.88], [-5.63, -1.3, 30.69], [-5.63, 3.31, 28.44], [-5.63, -1.3, 26.17], [-5.64, 3.3, 23.91], [-5.61, -1.28, 21.61], [-3.42, 1.77, 32.88], [-3.42, 3.31, 30.69], [-3.41, 1.77, 28.44], [-3.41, 3.31, 26.17], [-3.41, 1.78, 23.92], [-3.41, 3.24, 21.71], [-5.64, 0.23, 32.88], [-5.63, 1.77, 30.69], [-5.63, 0.24, 28.44], [-5.63, 1.77, 26.17], [-5.63, 0.23, 23.91], [-5.66, 1.83, 21.71]], "relaxed_positions_A": [[-5.32, 1.01, 7.44], [-7.1, 2.05, 10.23], [-5.32, 1.02, 13.12], [-7.08, 2.03, 15.89], [-5.34, 0.93, 18.82], [-1.77, 1.01, 7.44], [-3.55, 2.05, 10.23], [-1.77, 1.02, 13.12], [-3.54, 2.01, 15.9], [-1.75, 0.94, 18.8], [-3.55, 4.08, 7.44], [-5.32, -1.03, 10.23], [-3.55, 4.1, 13.12], [-5.32, -1.05, 15.88], [-3.54, 4.27, 18.81], [-7.1, -2.06, 7.44], [-8.87, -1.03, 10.23], [-7.1, -2.05, 13.12], [-0.0, 2.03, 15.88], [-7.14, -1.97, 18.76], [-8.87, 1.01, 7.44], [-1.77, 5.12, 10.23], [0.0, 4.1, 13.12], [-1.77, 5.09, 15.87], [-8.86, 1.05, 18.76], [-1.2, 0.25, 32.63], [-1.2, 1.79, 30.44], [-1.2, 0.26, 28.19], [-1.2, 1.8, 25.93], [-1.2, 0.25, 23.65], [-1.16, 1.84, 21.45], [-7.85, 1.79, 32.63], [-7.85, 3.33, 30.44], [-7.85, 1.79, 28.19], [-7.85, 3.33, 25.93], [-7.86, 1.8, 23.66], [-7.89, 3.29, 21.41], [-3.42, 4.86, 32.63], [-3.42, 0.26, 30.44], [-3.42, 4.87, 28.19], [-3.41, 0.26, 25.94], [-3.42, 4.87, 23.65], [-3.42, 0.26, 21.34], [-1.2, 3.33, 32.63], [-1.2, 4.86, 30.44], [-1.2, 3.33, 28.19], [-1.2, 4.87, 25.93], [-1.19, 3.32, 23.66], [-1.24, 4.89, 21.36], [-7.85, -1.28, 32.63], [-7.85, 0.26, 30.44], [-7.85, -1.28, 28.19], [-7.85, 0.26, 25.93], [-7.84, -1.27, 23.65], [-7.81, 0.23, 21.39], [-5.64, 3.33, 32.63], [-5.63, -1.28, 30.44], [-5.63, 3.33, 28.19], [-5.63, -1.28, 25.94], [-5.64, 3.33, 23.66], [-5.61, -1.28, 21.33], [-3.42, 1.79, 32.63], [-3.42, 3.33, 30.44], [-3.42, 1.79, 28.19], [-3.41, 3.33, 25.93], [-3.41, 1.8, 23.67], [-3.41, 3.29, 21.48], [-5.64, 0.25, 32.63], [-5.63, 1.79, 30.44], [-5.63, 0.26, 28.19], [-5.63, 1.79, 25.93], [-5.63, 0.25, 23.66], [-5.65, 1.83, 21.49]], "largest_force_eV_per_A": 0.031}, "notes_on_the_results": {"known_limit": "Where our DFT code holds a lanthanide's 4f shell in the core, it uses pslibrary's PAW files with an added f projector. That projector was set by agreement with VASP, so a repeat in VASP isn't wholly independent. "}, "run_times": ["structure search with the learned potential PET-MAD and D3 (73 atoms): 81 s on 16 vCPUs (AMD EPYC).", "r²SCAN+rVV10 relaxation of a slab in our DFT code, 3 runs (25 to 73 atoms): 62 to 368 s each on 16 vCPUs (Intel Xeon).", "r²SCAN+rVV10 single point of a slab in our DFT code, 3 runs (25 to 73 atoms): 43 to 671 s each on 16 vCPUs (AMD EPYC, Intel Xeon)."]}